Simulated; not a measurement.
{"formula": "Cd4TeSeS2", "space_group": "I-42m", "property": "point defect", "of": {"defect": "Cd vacancy"}, "method": {"name": "DD-RSH-CAM supercell at one k-point, with the atoms held where r²SCAN+rVV10 left them after a search in PBEsol, and corrected for its size", "program": "VASP 6.6.1, with our DFT code for the band gap and the permittivities, and pydefect 0.10.1 for the correction", "known_error": "This sort of defect wasn't checked systematically, but donors' levels deeper than 0.1 eV were 0.4 eV from measured ones on average, and anion vacancies' 0.2 eV."}, "notes": ["Charges from +4 to −2 were calculated, in a supercell of 48 atoms whose images lie 11.4 Å apart. There, at one mean-value k-point, away from Γ, VASP relaxed 34 defect structures with PBEsol, and then, with r²SCAN+rVV10, the best at each charge that the defect held. A relaxation stops, often at its first step in the second functional, once it is predicted to gain under 4 meV more in the first or 8 meV in the second, and that gain is counted. One that runs out of steps may have up to 50 meV left. The size correction (after Kumagai and Oba) uses a static permittivity of 9.8.", "At a charge of 0 or above, the vacancy's holes can bond the anions around it in many ways. So further starting structures brought those anions together, or moved one towards the empty site. The most promising new structures, if any, were also relaxed in r²SCAN+rVV10, and count where it finds them clearly lower. A still lower one isn't ruled out.", "The remaining notes are on the crystal's structure and ground state.", "Without spin–orbit coupling, a narrow gap in r²SCAN+rVV10 of a compound of Sb, Te, Hg or Tl can be too wide as well as too narrow.", "With spin–orbit coupling a gap in r²SCAN+rVV10 is usually too narrow, so it needn't be nearer the real one than the gap without."], "caution": "Some of these results are doubtful; see the notes after them.", "structure": {"cell": {"a": 6.09, "c": 12.104}, "sites": [["Cd", "8i", 0.2392, 0.2392, 0.3644], ["Te", "2a", 0, 0, 0], ["Se", "2b", 0, 0, 0.5], ["S", "4d", 0, 0.5, 0.25]], "relaxed_in": "r²SCAN+rVV10", "starting_structure": "a calculated one from the Alexandria database"}, "values": {"host_band_gap_eV": 2.03, "stable_charges": [2, 0, -1, -2], "transition_levels": [{"charges": "+2/0", "above_valence_band_eV": 0.78, "below_conduction_band_eV": 1.25}, {"charges": "0/-1", "above_valence_band_eV": 1.16, "below_conduction_band_eV": 0.87}, {"charges": "-1/-2", "above_valence_band_eV": 1.2, "below_conduction_band_eV": 0.83}]}, "ground_state": {"method": "r²SCAN+rVV10", "program": "our DFT code", "energy_above_hull_meV_per_atom": 24, "magnetic_order": "none"}, "notes_on_the_results": {"notes": ["VASP then ran DD-RSH-CAM on eight of the defect's structures and on the perfect cell, with the atoms held. Those are the states that were stable in r²SCAN or might become so, and the hybrid hasn't tested any other charge. The valence-band top is the perfect cell's highest level, moved by r²SCAN's step from its k-point to the true top, and the gap of 2.0 eV is DD-RSH-CAM's by our DFT code. These values leave out spin–orbit coupling, which narrows the ground state's gap by 0.14 eV. DD-RSH-CAM's share of exact exchange falls from 100% at short range to 16% at long range, which is the inverse of the crystal's electronic permittivity, and is half way between at 0.4 Å.", "As the Fermi level rises through the gap, the defect's charge goes from +2 to 0, then −1, then −2. (+2/0) lies 0.78 eV above the valence-band top and 1.25 eV below the conduction-band bottom. It takes more than one electron at once (negative U), and there the charge +1 lies 0.48 eV higher. (0/−1) lies 1.16 eV above the valence-band top and 0.87 eV below the conduction-band bottom. (−1/−2) lies 1.20 eV above the valence-band top and 0.83 eV below the conduction-band bottom.", "Counting from the valence-band top, the study from r²SCAN+rVV10's energies, in HSE06's gap of 1.6 eV, has (+2/0) at 0.37 eV; (0/−1) at 0.66 eV; (−1/−2) at 0.92 eV. That puts (+2/0) 1.22 eV, (0/−1) 0.93 eV and (−1/−2) 0.67 eV below HSE06's conduction-band bottom.", "At a charge of −2, its 2 nearest S (at first 2.56 Å away) move about 0.05 Å inwards, its nearest Se (at first 2.63 Å away) moves about 0.25 Å inwards, and its nearest Te (at first 2.78 Å away) moves about 0.5 Å inwards. At a charge of −1, with one unpaired electron and 78% of the atoms' spin on one Te and one Se, its 2 nearest S (at first 2.56 Å away) move about 0.05 Å inwards, its nearest Se (at first 2.63 Å away) moves about 0.35 Å inwards, and its nearest Te (at first 2.78 Å away) moves about 0.55 Å inwards. At a charge of 0, one Te atom nearby moves 1.0 Å towards the site, and then has 1 Se at 2.62 Å and 2 Cd at 2.87 Å. At a charge of +2, one Te atom nearby moves 3.2 Å, into the empty site, and then has 2 S at 2.67 Å and 1 Se at 2.68 Å.", "At a charge of +4, DD-RSH-CAM leaves a force of 0.9 eV/Å, net of any in the perfect cell, on an atom of a localised state that misses being stable by 0.12 eV, so that state might gain up to some tenths of an eV by relaxing.", "At a charge of +2 it has in effect become Te on Cd's site beside a vacancy of Te. No barrier to that change was calculated, so a plain vacancy may persist, with other levels. Only the nearest neighbours are listed, so longer bonds may be left out.", "The charge −1 is stable by only 0.02 eV, which is within this method's error, so it may not be stable at all."]}, "run_times": {"this_property": ["Our DFT code, r²SCAN DFPT permittivity and Born charges with their ground state (8 atoms, 5×5×5 k-mesh, 8×8×8 k-mesh for the density and further k-points of its own for the field's response): 65 s on 16 vCPUs (AMD EPYC).", "Our DFT code, RPA@r²SCAN dielectric matrix at one q-point with its ground state (8 atoms, 4 k-points, 936 empty bands, 150 eV screening cutoff): 24 s on 16 vCPUs (AMD EPYC).", "Our DFT code, DD-RSH-CAM single point (8 atoms, 75 k-points): 53 s on 16 vCPUs (AMD EPYC).", "Our DFT code, r²SCAN single point, 2 runs (8 atoms): 6 s (75 k-points) and 24 s (200 k-points) on 4 vCPUs.", "Our DFT code, r²SCAN single point with band energies, 3 runs (8 atoms, 75 k-points): from 10 s (bands at 4 k-points) to 15 s (bands at 3 k-points) on 4 vCPUs (Intel Xeon), summing to 36 s.", "Our DFT code, HSE06 single point (8 atoms, 75 k-points): 44 s on 16 vCPUs (AMD EPYC).", "Our DFT code, r²SCAN DFPT Γ-point phonons, permittivity and Born charges with their ground state (8 atoms, 5×5×5 k-mesh, 8×8×8 k-mesh for the density and further k-points of its own for the field's response): 2.3 min on 16 vCPUs (AMD EPYC).", "pydefect, finite-size charge corrections, 40 runs: 2 to 4 s each on 4 vCPUs, summing to 2.0 min.", "Its runs, timed or not, include those on the perfect crystal, and the semilocal search for the defect's structures."]}}